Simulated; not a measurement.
{"step": "Ni(CH2CHCH2)(Cp)* → Ni(Cp)* + CH2CHCH2*", "covered_by": "N(CH3)2*, 3 in the cell, or 2.9 a nm²", "abbreviations": {"Cp": "cyclopentadienyl, C5H5"}, "face": "δ-Ni₂Si(100)", "about": "Part of a network of reactions for the thermal atomic layer deposition of Ni2Si on itself. The slab was cut from the crystal at rev-vdW-DF2's lattice (a = 5.016, b = 3.715, c = 7.040 Å), and is 6.9 Å thick, with its lowest 44% of atoms held and Ni outermost. In rev-vdW-DF2 it had the lowest surface energy, by only 1 to 3%, of 57 endings of 9 low-index faces that aren't polar, each in its smallest cell, at chemical potentials midway between those of the film's equilibria with its two neighbouring solids. In rev-vdW-DF2's tests of this slab with Cl, CO and an adatom, a finer k-mesh than the energies' moved an energy of adsorption by up to 0.007 eV (0.5%), a wider cell (where the site was the same) by 0.009 eV (0.7%), and more held layers by 0.07 eV (5.0%), where the percentages are of those energies' mean size. The film is taken to be this form of the crystal, though it may grow in another, or be amorphous.", "method": "Plane-wave PAW DFT in our DFT code. rev-vdW-DF2 made the structures and vibrations, from starts that learned potentials proposed, and r²SCAN+rVV10, optB88-vdW and RPBE are single points on those structures. optB88-vdW is close kin to rev-vdW-DF2, so their agreement shows little. RPBE has no dispersion, so it binds large fragments too weakly, to the slab and to each other. A star marks what is adsorbed. Energies are electronic, with no zero-point energy unless they say so. PET-MAD ran with D3 dispersion. The slab is Ni48Si24, with its lowest 32 atoms held, in a cell of 1.05 nm² by 25 Å, with a dipole correction. Its k-mesh is 2×2 shifted for structures and 3×3 for energies, which are extrapolated from a Gaussian smearing of 0.2 eV. Each energy had a search for lower electronic states. rev-vdW-DF2's also tested for a magnet, and the other methods have spin only where it found one. In a bond or a structure the slab's atoms are marked (s) and the layer's (l), and z is from the slab's highest atom under the layer alone. Atoms count as bonded within 1.22 times the sum of their covalent radii plus 0.1 Å, and hollows of different stacking aren't told apart. Wavenumbers are with the slab held still, so by the reduced mass the stretch of a bond to one of its atoms is too low, by up to about half where that atom is much the lighter. The layer is held still too, so the stretch of a heavy atom's bond to one of its light atoms can be several times too low. The layer's copies are spectators, and whatever the equation names is added to them. Every structure has that same count, which stay whole on the slab but are arranged anew, and its energy is taken against the layer alone, as its own search arranged it, which needn't be the lowest way. What is added can squeeze the spectators into the rest of a small cell, which can cost more than on a wide face at this coverage. Only a metal atom that is added, bare or in a complex, may bond to spectators, and not if one of its ligands is their like. Any other bond to one counts as another species, and so as another step. Whether such a layer would form, or last at a process's temperature, isn't tested here. Each reactant and product is at its lowest found, in a cell of its own with the whole layer. But Ni(CH2CHCH2)(Cp)* was sought by landing the free molecule, so a lower form may lie behind a barrier. A path may pass through such a form, and the values still count from the given one.", "the_layer_alone_in_rev-vdW-DF2": {"copies_by_their_bonds": {"N to 1 Ni and 1 Si": 3}, "it_rebuilds_the_face": "It moves atoms of the slab by up to about 0.8 Å."}, "search": "The learned potential PET-MAD began 32 scans, tried tops in 112 further arrangements of the spectators, and refined the lowest. DFT tried 2 of its lowest paths, and a lower one may exist. Moves between sites, of the spectators too, are taken to be faster than the step.", "known_errors": ["Against 15 barriers of small molecules on Ru, Rh, Ir and NiAl, derived from measurements (three are those of functionals that match molecular beams, one of them RPBE), the mean absolute error was 0.41 eV (46% of the mean size) in rev-vdW-DF2, 0.50 (55%) in r²SCAN+rVV10, 0.35 (39%) in optB88-vdW and 0.16 (18%) in RPBE. On average rev-vdW-DF2 put the 7 from the gas 0.56 eV (77%) too low, the 5 splittings on the surface 0.29 eV (31%) too low and the 3 recombinations 0.28 eV (22%) too high. In rev-vdW-DF2, 29 differences between them of over 0.2 eV (0.87 on average) were 58% off, and 86% had the right sign. So rev-vdW-DF2 missed our pass mark (0.2 eV and 25%, with differences under 50% off and 85% right in sign). RPBE met it. Trends between faces are barely tested. No measured case had a halogen, a precursor or a large ligand, or was on Mo or a silicide.", "In all 26 whole reactions that were checked against tabulated enthalpies (of metal halides, carbonyls and RuO₄), all four methods put the way from the gaseous precursor to the film too far uphill, by a mean 1.6 to 1.9 eV a molecule (47% to 57% of the mean size). Their spread doesn't show this error, and how it's shared among the steps is unknown.", "That check is of clean faces. Among spectators only two values were checked, water's binding among O on Ru and CO's barrier to burning among O on Rh (with 0.44 of a layer, against the measured 0.5), and the mean absolute error was 0.18 eV (20% of the mean size) in rev-vdW-DF2, 0.33 (37%) in r²SCAN+rVV10, 0.18 (21%) in optB88-vdW and 0.27 (30%) in RPBE. These are too few for a pass.", "A lower arrangement may exist. A fragment that is no step's reactant has seldom had such a start.", "Of 161 random states and tops on covered faces, a search twice as long from another seed found one lower by over 0.1 eV for 29 (18%), by 1.12 eV at most, and only a higher one for 25. It found one for 1 of the 2 that had none.", "In 14 random cases with no spin in the narrower cells, VASP's r²SCAN+rVV10 gave the saddles' heights over their two ends within 0.008 eV of this program's on average (1.0% of their mean size), and 0.04 eV at worst."], "outcome": "The top is a saddle that was converged on DFT's forces, with a negative curvature along its mode. DFT relaxations from its two sides gave the structures before and after it. Those could stop at 0.05 eV/Å, so either may be a shelf and no true minimum.", "top_above_the_reactants_eV": {"covered": {"rev-vdW-DF2": 0.76, "r²SCAN+rVV10": 0.82, "optB88-vdW": 0.57, "RPBE": 0.81, "range": "0.25 eV, 34% of their mean size (0.25 eV without RPBE)"}, "clean": {"rev-vdW-DF2": 0.18, "r²SCAN+rVV10": 0.22, "optB88-vdW": 0.14, "RPBE": 0.14}}, "top_above_the_free_molecule_eV": {"covered": {"rev-vdW-DF2": -0.58, "r²SCAN+rVV10": -0.78, "optB88-vdW": -0.64, "RPBE": 2.29, "range": "3.07 eV, 286% of their mean size (0.20 eV without RPBE)", "signs": "differ, but only by RPBE's"}, "clean": {"rev-vdW-DF2": -3.07, "r²SCAN+rVV10": -3.35, "optB88-vdW": -2.96, "RPBE": -1.15}}, "rise_of_the_top_from_the_clean_face_eV": {"rev-vdW-DF2": 2.5, "r²SCAN+rVV10": 2.57, "optB88-vdW": 2.32, "RPBE": 3.44, "range": "1.12 eV, 41% of their mean size (0.25 eV without RPBE)", "signs": "agree"}, "entrance": "PET-MAD pressed the molecule through the layer onto the slab and lifted it off in several ways, and DFT relaxed only the highest point of the lowest one or two, with the height of its centre held and springs that keep its bonds from stretching far, which can raise it. A point whose layer then moved by over 0.8 Å is passed over, so the easiest way in may be lower. It lay 5.7 Å from the slab, and at -0.21 eV against the free molecule in rev-vdW-DF2. So no clear barrier over the gas was seen, but the potential may hide one further in. The layer moved by up to 0.3 Å in that relaxation, so a point further in may lie higher.", "rates": {"about": "By transition-state theory, at kT/h over the highest in free energy of the top and the two sides, with no tunnelling, diffusion or count of equivalent paths. Where two fragments meet, a constant is per site, and is to be multiplied by both coverages. The adsorbate's atoms vibrate harmonically on a rigid slab, with imaginary modes and those under 50 cm⁻¹ raised to that, which understates the entropy of what is loosely bound. They leave out the layer's own vibrations and the entropy of its arrangements. The products apart have no energy here, so no rise to them is counted.", "°C": [200, 300, 400], "forward": {"rev-vdW-DF2_zero_point_change_to_the_top_eV": -0.05, "rev-vdW-DF2_prefactor_over_the_top_at_300_°C_per_s": "2.1e+13", "log10_rate_constant_per_s": {"rev-vdW-DF2": [5.7, 7.1, 8.1], "r²SCAN+rVV10": [5.0, 6.5, 7.6], "optB88-vdW": [7.7, 8.8, 9.5], "RPBE": [5.2, 6.7, 7.7], "range": [2.7, 2.3, 1.9], "range_without_RPBE": [2.7, 2.3, 1.9]}}, "from_the_gas": {"about": "Of an ideal gas that is trapped at every collision, and then either leaves or takes this step, on 15 sites a nm². It assumes a free way to where the path begins, which may be a ready hole in the layer, so the real chance may be orders of magnitude lower.", "collisions_per_site_and_s_at_10_Pa": [6300.0, 5700.0, 5300.0], "log10_chance_per_collision_if_the_way_in_is_free": {"rev-vdW-DF2": [-0.4, -1.2, -1.9], "r²SCAN+rVV10": [0.0, -0.1, -0.5], "optB88-vdW": [-0.1, -0.7, -1.4], "RPBE": [-30.8, -26.4, -23.3], "range": [30.8, 26.3, 22.8], "range_without_RPBE": [0.4, 1.1, 1.4]}}}, "in_rev-vdW-DF2": {"apart": {"Ni(CH2CHCH2)(Cp)*": "Ni to 4 Ni and 2 Si; C to 2 Ni; C to 1 Ni (×5)"}, "along_the_path": {"before": {"eV_against_the_top_on_the_structures_mesh": -0.5, "parting_Ni1–C7_Å": 2.07, "bonded": "Ni to 3 Ni and 2 Si; C to 2 Ni; C to 1 Ni (×4)"}, "top": {"eV_against_the_top_on_the_structures_mesh": 0.0, "parting_Ni1–C7_Å": 3.23, "bonded": "Ni to 3 Ni and 2 Si; C to 2 Ni; H to 1 Ni; C to 1 Ni (×3)"}, "after": {"eV_against_the_top_on_the_structures_mesh": -0.25, "parting_Ni1–C7_Å": 4.59, "bonded": "Ni to 3 Ni and 2 Si; C to 2 Ni; H to 1 Ni; C to 1 Ni (×3)"}}, "at_the_top": {"bonds_to_the_slab_Å": {"Ni1–Si(s)": [2.28, 2.33], "Ni1–Ni(s)": [2.49, 2.63, 2.76], "C2–Ni(s)": [2.06, 2.14], "H3–Ni(s)": [1.79], "C10–Ni(s)": [2.11], "C12–Ni(s)": [2.11], "C18–Ni(s)": [2.07]}, "own_bonds_Å": {"C2–H3": 1.15, "C2–C5": 1.46, "C5–C7": 1.35, "C10–C12": 1.41, "Ni1–C14": 2.1, "C12–C14": 1.47, "Ni1–C16": 2.12, "C14–C16": 1.42, "C10–C18": 1.47, "C16–C18": 1.46}, "bader_charge_e": -0.73, "bader_charges_e": {"Ni1": 0.06, "C2": -0.25, "C5": -0.04, "C7": -0.08, "C10": -0.12, "C12": -0.12, "C14": -0.13, "C16": -0.12, "C18": -0.13}, "work_function_eV": {"the_layer_alone": 3.64, "with_it": 3.65}, "wavenumbers_cm-1": "80i 94 115 133 155 169 178 195 200 216 217 279 297 338 365 459 551 573 630 661 689 693 712 760 765 809 833 841 938 946 952 986 997 1032 1047 1062 1092 1188 1227 1272 1283 1309 1344 1356 1395 1398 1565 2451 3010 3055 3067 3069 3103 3113 3132 3164 3175", "to_the_nearest_spectators_Å": ["H19–H(l) 1.84", "H19–H(l) 1.86", "H4–H(l) 1.94"], "structure_Å": "Ni1 0.00 0.00 0.42; C2 -0.19 -3.87 1.42; H3 -1.20 -4.36 1.69; H4 0.59 -4.62 1.55; C5 0.03 -2.70 2.27; H6 1.08 -2.48 2.50; C7 -0.95 -1.94 2.82; H8 -0.73 -1.11 3.49; H9 -1.99 -2.19 2.62; C10 1.61 2.81 1.73; H11 2.16 3.74 1.89; C12 0.21 2.68 1.87; H13 -0.47 3.48 2.16; C14 -0.09 1.25 2.10; H15 -0.99 0.92 2.60; C16 1.15 0.56 2.11; H17 1.33 -0.42 2.56; C18 2.24 1.49 1.81; H19 3.16 1.40 2.38; Ni(s) -0.50 -0.73 -1.91; Ni(s) 1.17 1.19 -1.61; Si(s) 1.72 -0.99 -0.79; Si(s) -0.98 1.63 -0.84; Ni(s) 0.20 -2.66 -0.31; Ni(s) -1.53 -4.35 -0.07; Ni(s) 0.68 3.20 -0.12; Ni(s) 2.97 0.81 0.00; H(l) 4.55 2.59 2.13; H(l) 4.00 -0.11 3.07; H(l) 2.49 -4.23 1.53"}}, "notes": ["Ni(CH2CHCH2)(Cp)* is bound differently on the clean face (Ni to 3 Ni and 2 Si; C to 2 Ni; C to 1 Ni (×5)), so the two faces' values are of unlike states.", "On the clean face, the saddle's mode hardly changes the reacting Ni–C distance, so it's mainly another motion, such as a turn, a slide or an approach to the slab.", "In RPBE the reactant lies above the free molecule at this structure, so barriers and rates from that state mean little there."], "doubts": ["Some of these results are doubtful; see the notes after them."], "notes_on_the_results": {"doubts": ["Ni(CH2CHCH2)(Cp)* has a ring that lies on the surface, and holds its Ni by only one carbon, so it's well on the way to splitting.", "Ni(CH2CHCH2)(Cp)* on the clean face has a ring that lies on the slab, and holds its Ni by only one carbon, so it's well on the way to splitting.", "The top, with the layer, moves an atom of the slab by about 0.89 Å, so it doesn't simply lie on the face as that was cut."]}, "run_times": ["a search for a fragment's layers with the learned potential PET-MAD (144 atoms): 4,009 s on 16 vCPUs (AMD EPYC).", "anneals by molecular dynamics, and relaxations with a learned potential, and not DFT (99 atoms): 68 s on one shared H100.", "relaxations with a learned potential, and not DFT (99 atoms): 1 s on one shared H100.", "rev-vdW-DF2 relaxation of a slab in our DFT code, 5 runs (99 atoms): 47 to 362 s each on 16 vCPUs (AMD EPYC, Intel Xeon).", "rev-vdW-DF2 single point on a slab in our DFT code, with a search for lower electronic states, 3 runs (99 to 118 atoms): 27 to 319 s each on 16 vCPUs (AMD EPYC).", "a search for a fragment's poses with the learned potential PET-MAD (91 atoms): 1,487 s on 16 vCPUs (AMD EPYC).", "a search for a step's saddles with the learned potential PET-MAD, 2 runs (91 to 118 atoms): 1,648 to 2,411 s each on 16 vCPUs (AMD EPYC, Intel Xeon).", "a search for a fragment's poses among spectators with the learned potential PET-MAD (118 atoms): 2,379 s on 16 vCPUs (AMD EPYC).", "rev-vdW-DF2 search for a saddle and its ends in our DFT code, with the learned potential PET-MAD choosing the steps (118 atoms): 1,041 s on 16 vCPUs (Intel Xeon).", "r²SCAN+rVV10 single point on a slab in our DFT code, with a search for lower electronic states, 2 runs (99 to 118 atoms): 137 to 271 s each on 16 vCPUs (AMD EPYC, Intel Xeon).", "optB88-vdW single point on a slab in our DFT code, with a search for lower electronic states, 2 runs (99 to 118 atoms): 55 to 81 s each on 16 vCPUs (AMD EPYC, Intel Xeon).", "RPBE single point on a slab in our DFT code, with a search for lower electronic states, 2 runs (99 to 118 atoms): 34 to 79 s each on 16 vCPUs (AMD EPYC, Intel Xeon).", "rev-vdW-DF2 force constants of an adsorbate by finite differences in our DFT code, 4 runs (118 atoms): 749 to 1,419 s each on 16 vCPUs (Intel Xeon)."]}